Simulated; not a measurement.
{"formula": "Pr3SbO7", "space_group": "Cmcm", "property": "Bader charges", "method": {"name": "r²SCAN, with Bader's analysis of the density", "program": "our DFT code", "known_error": "In our tests on ten compounds of lanthanides with 4f in the core, our DFT code's charge on the lanthanide was 0.03 to 0.08 e higher than VASP's, and no other element's differed by more."}, "notes": ["Sites are numbered by element in the order of the structure's list, and are given only where an element's atoms differ by 0.05 e or more.", "A Bader charge is not an oxidation state: in a salt it's usually smaller, and in an alloy it also counts how the atoms share the space.", "Our own script averages the atoms' charges, and gives any maximum of the density on a bond between two like atoms of a non-metal or metalloid to those atoms.", "The values leave out spin–orbit coupling.", "The remaining notes are on the crystal's structure and ground state.", "Pr is calculated as trivalent, with its 4f electrons held in the core, so their moment and levels are left out. Its PAW file is pslibrary's, regenerated with an added f projector that was set by agreement with VASP.", "Pr's filled 4f level can really lie above the anions' bands, and narrow the gap greatly.", "The gap in r²SCAN is usually too narrow, unless a real 4f level lies inside it.", "The ground state's values with spin–orbit coupling are our DFT code's without it, plus the changes that VASP finds in r²SCAN, since our DFT code can't add it with our PAW files that hold 4f electrons in the core."], "values": {"mean_charges_e": {"Pr": 2.23, "Sb": 3.04, "O": -1.39}, "charges_of_unlike_sites_e": {"O1": -1.37, "O2": -1.43, "O3": -1.38}, "mean_basin_volumes_Å3": {"Pr": 17.2, "Sb": 9.0, "O": 14.5}}, "structure": {"cell": {"a": 11.05, "b": 7.595, "c": 7.716}, "sites": [["Pr", "4a", 0, 0, 0], ["Pr", "8g", 0.226, 0.2959, 0.25], ["Sb", "4b", 0, 0.5, 0], ["O", "4c", 0, 0.4221, 0.25], ["O", "8g", 0.1314, 0.0219, 0.25], ["O", "16h", 0.125, 0.3158, 0.5346]], "relaxed_in": "r²SCAN", "starting_structure": "a calculated one from the Materials Project"}, "ground_state": {"method": "r²SCAN", "program": "our DFT code", "energy_above_hull_meV_per_atom": 0, "magnetic_order_without_4f_moments": "none"}, "run_times": {"this_property": ["Our DFT code, r²SCAN single point with Bader charges (22 atoms, 128 k-points): 47 s on 4 vCPUs (AMD EPYC)."]}}